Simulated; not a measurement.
{"material": "TiSi₂ on AlGaN₂(0001)", "family": "contacts to nitride semiconductors", "design": {"semiconductor": "AlGaN2", "face": "(0001)", "contact": "TiSi2"}, "name": "TiSi₂ on AlGaN₂(0001)", "semiconductor": "AlGaN2", "semiconductor_face": "(0001)", "contact": "TiSi2", "contact_structure": "C54", "contact_space_group": "Fddd", "spin": "none, so any magnetic order is left out", "terminating_element": null, "segregated_element": null, "method": "Periodic cells of alternating semiconductor and contact, each with two interfaces and its own orientation of the contact, which takes the strain. The learned potential PET-MAD chose each cell's endings and arrangement. Our DFT code then relaxed all but the semiconductor's middle in r²SCAN (PAW, 480 eV). A barrier joins r²SCAN's Fermi level to the bulk's HSE06 band edges through the electrostatic potential in that middle, with spin–orbit coupling in the valence edge. It is the named face's, and the interface energy is the mean of that face's and the opposite one's. The interface energy is against the bulk semiconductor and the strained contact, whose strain energy is the learned potential's, at the chemical potentials given, which are in the middle of any range that is left free, and against the pure element for any added atoms. That with no reservoir has each cell at the potentials that favour it least, of those that the two crystals allow with the difference between the two mixed elements held as given. A relaxation has settled once its forces are under 0.12 eV/Å and the next step promises under 0.03 eV, or once they are under 0.35 eV/Å and two steps have gained under 0.03 eV.", "check_against_measurements": {"summary": "This method failed its comparison with measurements on such contacts. Against published electron barriers of 13 contacts on GaN and AlN, it was 1.16 eV off (root mean square), though studies of n-type and p-type layers differ by more than that among themselves. Within one study, the difference between two contacts was 1.00 eV off, which is worse than the 0.42 eV of predicting none. AlGaN₂, BN, most compounds and interface energies are unchecked. That comparison came before the search was made to favour stoichiometric faces, and a rerun of most of its cases was still worse than predicting none. The calculated gaps of GaN and AlN are 3.15 and 5.61 eV, against a measured 3.43 (Liu et al., MRS Proceedings) and 6.02 (Physical Review B 82, 075208, 2010). So these values are this method's, and aren't known to be a real contact's.", "properties": {}}, "notes": ["across this face the ordered alloy is a stack of pure planes, and each face is tried with only three of its four endings, so which parent compound's layer the contact meets, and a surplus of up to a plane, needn't be a preference", "on this polar face the barrier is rough, as the potential's slope in the semiconductor's middle is followed in a straight line to the face", "every interface is clean and at 0 K; the search lets the outer 3 to 4 Å of each crystal mix, which for a reactive metal can take up most or all of the contact, as that may be only 11 Å thick", "the search is short and can miss the lowest arrangement, and the barriers have no image lowering or band bending", "the k-mesh is shifted to leave out the zone's centre, so states at a band's very edge aren't sampled; a negative barrier means that the Fermi level lies in the band, and its size is rough", "VASP supplied the band edges' small steps from the k-mesh to the true extrema, and the spin–orbit shift", "the two mixed elements' chemical potentials differ as the energies of formation of AlN and GaN do, or as nearly as the contact allows", "in choosing the cells, any more or less N than a stoichiometric face has was priced at whichever end of the semiconductor's range of chemical potentials favours it least", "AlGaN₂ is an ordered crystal, which stands for the alloy with equal parts", "the search could add or remove outer atoms, so the element that meets the contact needn't be the one that usually ends this face"], "caution": "Some of these results are doubtful; see the notes after them.", "electron_barrier_eV": 1.54, "hole_barrier_eV": 2.65, "hse06_band_gap_eV": 4.18, "interface_energy_J_per_m2": 1.3, "interface_energy_with_no_reservoir_J_per_m2": 1.94, "values_are": "means over the cells", "cells_without_a_result": 0, "barrier_standard_error_eV": 0.4, "barrier_standard_error_is": "from these cells' scatter", "chemical_potentials_against_the_elements_eV": {"Al": -2.6, "Ga": -0.65, "N": -0.65, "Ti": -0.79, "Si": -0.4}, "cells": [{"contact_face": "(001)", "contact_strains_percent": [1.1, 0.5], "area_angstrom2": 60.0, "formula": "Al28Ga28N63Si45Ti25", "electron_barrier_eV": 1.13, "hole_barrier_eV": 3.05, "interface_energy_J_per_m2": 0.82, "rough_electron_barrier_at_the_opposite_face_eV": 1.2, "k_mesh": [4, 4, 1], "largest_force_eV_per_angstrom": 0.345, "relaxation_settled": true, "thickest_mixed_layer_angstrom": 1.0, "contact_atoms": 70, "contact_atoms_over_3.6_angstrom_from_the_semiconductors": 43, "structure_from_the_learned_potential": {"lattice_angstrom": [[-1.573, 8.172, 0.0], [-6.291, -5.448, 0.0], [-2.203, -0.463, 38.306]], "species": ["Si", "Si", "Si", "Si", "Ti", "Ti", "Si", "Ti", "Si", "N", "Ti", "Ti", "Ti", "Si", "Si", "Si", "Si", "N", "N", "N", "N", "N", "N", "N", "Ga", "Ga", "Ga", "Ga", "Ga", "Ga", "Ga", "N", "N", "N", "N", "N", "N", "N", "Al", "Al", "Al", "Al", "Al", "Al", "Al", "N", "N", "N", "N", "N", "N", "N", "Ga", "Ga", "Ga", "Ga", "Ga", "Ga", "Ga", "N", "N", "N", "N", "N", "N", "N", "Al", "Al", "Al", "Al", "Al", "Al", "Al", "N", "N", "N", "N", "N", "N", "N", "Ga", "Ga", "Ga", "Ga", "Ga", "Ga", "Ga", "N", "N", "N", "N", "N", "N", "N", "Al", "Al", "Al", "Al", "Al", "Al", "Al", "N", "N", "N", "N", "N", "N", "N", "Ga", "Ga", "Ga", "Ga", "Ga", "Ga", "Ga", "Al", "N", "N", "N", "Al", "N", "N", "N", "Al", "N", "Al", "Al", "Al", "Al", "Ti", "N", "N", "N", "N", "N", "Si", "N", "Si", "Si", "Ti", "Si", "Si", "Ti", "Ti", "Ti", "Si", "Si", "Ti", "Ti", "Si", "Si", "Si", "Si", "Ti", "Ti", "Ti", "Si", "Si", "Si", "Si", "Si", "Si", "Ti", "Ti", "Ti", "Si", "Si", "Si", "Si", "Si", "Si", "Ti", "Ti", "Ti", "Si", "Si", "Si", "Si", "Si", "Si", "Ti", "Ti", "Ti", "Si", "Si", "Si", "Si", "Si", "Si"], "cartesian_positions_angstrom": [[-5.219, -0.303, -14.856], [-3.826, 4.201, -14.776], [-1.062, 3.536, -14.734], [-2.594, -1.19, -14.657], [-1.61, 6.124, -14.588], [-4.798, -2.98, -14.577], [-0.619, 0.827, -14.485], [-3.244, 1.467, -14.476], [-5.809, 2.286, -14.319], [-1.458, 4.513, -13.146], [-3.41, 5.47, -12.562], [-6.051, -0.059, -12.56], [-1.465, 2.554, -12.519], [-4.369, 2.993, -12.46], [-0.58, -0.327, -12.382], [-3.084, -0.23, -12.242], [-4.528, -2.245, -12.196], [-1.602, 8.139, -10.652], [-4.718, 2.717, -10.651], [-1.566, 2.71, -10.53], [-6.276, 0.006, -10.545], [-3.146, 5.433, -10.508], [-4.707, -2.703, -10.47], [-3.144, 0.015, -10.436], [-6.297, 1.824, -9.926], [-1.565, 4.543, -9.876], [-6.29, -3.662, -9.881], [-3.15, 1.839, -9.849], [-4.7, 4.522, -9.85], [-1.576, -0.948, -9.796], [-4.738, -0.871, -9.769], [-6.292, 1.828, -7.961], [-6.286, -3.648, -7.937], [-1.566, 4.539, -7.922], [-3.155, 1.823, -7.911], [-4.721, 4.529, -7.909], [-1.566, -0.908, -7.876], [-4.719, -0.905, -7.858], [-1.569, 2.726, -7.326], [-3.141, 5.435, -7.309], [-6.301, 0.01, -7.313], [-4.72, -2.734, -7.307], [-4.726, 2.722, -7.31], [-7.855, 2.723, -7.307], [-3.142, 0.008, -7.291], [-4.722, -2.726, -5.433], [-6.296, 0.008, -5.437], [-3.144, 0.004, -5.423], [-4.722, 2.722, -5.436], [0.004, 0.0, -5.435], [-1.571, 2.723, -5.446], [-3.148, 5.444, -5.434], [-6.293, -3.632, -4.751], [-1.573, 4.539, -4.754], [-4.722, -0.906, -4.755], [-6.291, 1.818, -4.746], [-1.571, -0.91, -4.752], [-3.144, 1.821, -4.751], [-4.721, 4.539, -4.751], [-6.291, -3.632, -2.798], [-1.573, 4.54, -2.798], [-4.718, -0.908, -2.798], [-6.291, 1.816, -2.798], [-1.573, -0.908, -2.798], [-3.145, 1.816, -2.798], [-4.718, 4.54, -2.798], [-4.718, -2.724, -2.226], [-6.291, 0.0, -2.226], [-3.145, 0.0, -2.226], [-4.718, 2.724, -2.226], [0.0, 0.0, -2.226], [-1.573, 2.724, -2.226], [-3.145, 5.448, -2.226], [-4.718, -2.724, -0.334], [-6.291, 0.0, -0.334], [-3.145, 0.0, -0.334], [-4.718, 2.724, -0.334], [0.0, 0.0, -0.334], [-1.573, 2.724, -0.334], [-3.145, 5.448, -0.334], [-6.291, -3.632, 0.334], [-1.573, 4.54, 0.334], [-4.718, -0.908, 0.334], [-6.291, 1.816, 0.334], [-1.573, -0.908, 0.334], [-3.145, 1.816, 0.334], [-4.718, 4.54, 0.334], [-6.291, -3.632, 2.3], [-1.573, 4.54, 2.3], [-4.718, -0.908, 2.3], [-6.291, 1.816, 2.3], [-1.573, -0.908, 2.3], [-3.145, 1.816, 2.3], [-4.718, 4.54, 2.3], [-4.718, -2.724, 2.872], [-6.291, 0.0, 2.872], [-3.145, 0.0, 2.872], [-4.718, 2.724, 2.872], [0.0, 0.0, 2.872], [-1.573, 2.724, 2.872], [-3.145, 5.448, 2.872], [-4.739, -2.699, 4.765], [-6.313, -0.027, 4.785], [-3.156, -0.02, 4.775], [-4.727, 2.735, 4.956], [-0.014, 0.014, 4.774], [-1.542, 2.731, 4.782], [-3.111, 5.444, 4.766], [-6.27, -3.631, 5.45], [-1.579, 4.52, 5.483], [-4.74, -0.9, 5.442], [-6.374, 1.761, 5.372], [-1.571, -0.92, 5.402], [-3.062, 1.78, 5.357], [-4.72, 4.667, 5.365], [-4.718, 2.778, 7.19], [-1.576, -0.942, 7.342], [-4.726, 4.595, 7.375], [-6.267, -3.657, 7.415], [-6.284, -0.026, 8.037], [-4.724, -0.923, 7.425], [-1.577, 4.526, 7.51], [-3.128, 1.846, 7.392], [-3.115, -0.014, 7.878], [-6.278, 1.798, 7.451], [-4.721, -2.735, 8.019], [-3.173, 5.459, 8.023], [-1.607, 8.137, 7.964], [-1.52, 2.689, 8.041], [-4.596, 1.642, 9.834], [-3.11, 0.357, 9.692], [-0.378, -0.149, 9.783], [-3.376, 5.499, 9.914], [-4.67, -2.724, 9.931], [-1.316, 2.478, 9.948], [-1.653, 0.814, 10.57], [-4.581, 3.267, 10.873], [-4.786, 4.982, 10.8], [-2.418, 6.631, 10.918], [-2.258, 3.951, 11.024], [-6.12, -2.63, 10.958], [-6.416, 0.256, 10.812], [-3.996, -0.711, 11.088], [-6.692, 2.906, 11.072], [-4.581, 3.358, 13.033], [-5.692, -3.9, 13.044], [-3.56, -2.157, 13.067], [-1.504, -0.255, 13.032], [-6.205, -1.18, 13.045], [-2.07, 2.39, 13.088], [-6.729, 1.519, 13.142], [-2.47, 5.272, 13.134], [-4.081, 0.67, 13.153], [-5.398, 1.091, 15.244], [-3.848, 5.63, 15.209], [-0.671, 2.0, 15.182], [-1.238, 4.684, 15.211], [-5.944, 3.775, 15.21], [-2.815, 0.142, 15.199], [-3.264, 2.942, 15.196], [-1.713, 7.493, 15.192], [-4.862, -1.587, 15.218], [-1.475, 6.095, 17.316], [-4.608, -2.995, 17.317], [-3.036, 1.541, 17.319], [-5.628, 2.49, 17.329], [-2.482, -1.142, 17.331], [-0.915, 3.382, 17.307], [-3.593, 4.244, 17.314], [-0.456, 0.611, 17.317], [-5.174, -0.305, 17.339], [-6.967, 2.903, 19.444], [-3.83, -0.72, 19.458], [-2.254, 3.816, 19.422], [-2.813, 6.55, 19.455], [-5.964, -2.578, 19.406], [-4.378, 1.956, 19.44], [-4.834, 4.764, 19.421], [-1.689, 1.094, 19.455], [-6.437, 0.231, 19.439], [-1.462, -0.259, 21.674], [-6.122, -1.187, 21.489], [-4.618, 3.363, 21.507], [-5.665, -3.865, 21.543], [-4.083, 0.7, 21.6], [-2.511, 5.216, 21.521], [-3.572, -2.128, 21.567], [-1.992, 2.418, 21.516], [-6.73, 1.507, 21.612]]}, "structure_relaxed_in_r2scan": {"lattice_angstrom": [[-1.573, 8.172, 0.0], [-6.291, -5.448, 0.0], [-2.196, -0.527, 38.346]], "species": ["Si", "Si", "Si", "Si", "Ti", "Ti", "Si", "Ti", "Si", "N", "Ti", "Ti", "Ti", "Si", "Si", "Si", "Si", "N", "N", "N", "N", "N", "N", "N", "Ga", "Ga", "Ga", "Ga", "Ga", "Ga", "Ga", "N", "N", "N", "N", "N", "N", "N", "Al", "Al", "Al", "Al", "Al", "Al", "Al", "N", "N", "N", "N", "N", "N", "N", "Ga", "Ga", "Ga", "Ga", "Ga", "Ga", "Ga", "N", "N", "N", "N", "N", "N", "N", "Al", "Al", "Al", "Al", "Al", "Al", "Al", "N", "N", "N", "N", "N", "N", "N", "Ga", "Ga", "Ga", "Ga", "Ga", "Ga", "Ga", "N", "N", "N", "N", "N", "N", "N", "Al", "Al", "Al", "Al", "Al", "Al", "Al", "N", "N", "N", "N", "N", "N", "N", "Ga", "Ga", "Ga", "Ga", "Ga", "Ga", "Ga", "Al", "N", "N", "N", "Al", "N", "N", "N", "Al", "N", "Al", "Al", "Al", "Al", "Ti", "N", "N", "N", "N", "N", "Si", "N", "Si", "Si", "Ti", "Si", "Si", "Ti", "Ti", "Ti", "Si", "Si", "Ti", "Ti", "Si", "Si", "Si", "Si", "Ti", "Ti", "Ti", "Si", "Si", "Si", "Si", "Si", "Si", "Ti", "Ti", "Ti", "Si", "Si", "Si", "Si", "Si", "Si", "Ti", "Ti", "Ti", "Si", "Si", "Si", "Si", "Si", "Si", "Ti", "Ti", "Ti", "Si", "Si", "Si", "Si", "Si", "Si"], "cartesian_positions_angstrom": [[-5.254, -0.266, -14.857], [-3.89, 4.159, -14.801], [-1.104, 3.56, -14.743], [-2.62, -1.187, -14.648], [-1.62, 6.158, -14.58], [-4.828, -2.916, -14.594], [-0.644, 0.88, -14.456], [-3.255, 1.484, -14.512], [-5.823, 2.298, -14.228], [-1.537, 4.506, -13.16], [-3.451, 5.451, -12.609], [-6.103, -0.122, -12.58], [-1.552, 2.573, -12.538], [-4.371, 3.024, -12.416], [-0.596, -0.318, -12.377], [-3.09, -0.194, -12.25], [-4.502, -2.202, -12.195], [-1.608, 8.144, -10.624], [-4.716, 2.716, -10.585], [-1.566, 2.704, -10.504], [-6.272, 0.002, -10.529], [-3.147, 5.448, -10.486], [-4.703, -2.687, -10.447], [-3.146, 0.014, -10.402], [-6.301, 1.818, -9.936], [-1.572, 4.543, -9.904], [-6.288, -3.652, -9.896], [-3.145, 1.834, -9.836], [-4.696, 4.533, -9.857], [-1.58, -0.945, -9.797], [-4.741, -0.861, -9.764], [-6.294, 1.824, -7.938], [-6.285, -3.647, -7.919], [-1.565, 4.539, -7.906], [-3.151, 1.824, -7.877], [-4.72, 4.531, -7.887], [-1.566, -0.908, -7.855], [-4.72, -0.903, -7.832], [-1.565, 2.728, -7.334], [-3.139, 5.434, -7.319], [-6.304, 0.011, -7.319], [-4.719, -2.733, -7.315], [-4.727, 2.722, -7.317], [-7.854, 2.724, -7.315], [-3.141, 0.008, -7.294], [-4.72, -2.727, -5.421], [-6.296, 0.007, -5.423], [-3.142, 0.002, -5.408], [-4.722, 2.721, -5.423], [0.005, 0.0, -5.423], [-1.568, 2.723, -5.433], [-3.146, 5.443, -5.423], [-6.292, -3.633, -4.759], [-1.572, 4.538, -4.762], [-4.721, -0.907, -4.764], [-6.291, 1.817, -4.754], [-1.569, -0.912, -4.761], [-3.143, 1.82, -4.761], [-4.72, 4.538, -4.76], [-6.291, -3.632, -2.798], [-1.573, 4.54, -2.798], [-4.718, -0.908, -2.798], [-6.291, 1.816, -2.798], [-1.573, -0.908, -2.798], [-3.145, 1.816, -2.798], [-4.718, 4.54, -2.798], [-4.718, -2.724, -2.226], [-6.291, 0.0, -2.226], [-3.145, 0.0, -2.226], [-4.718, 2.724, -2.226], [0.0, 0.0, -2.226], [-1.573, 2.724, -2.226], [-3.145, 5.448, -2.226], [-4.718, -2.724, -0.334], [-6.291, 0.0, -0.334], [-3.145, 0.0, -0.334], [-4.718, 2.724, -0.334], [0.0, 0.0, -0.334], [-1.573, 2.724, -0.334], [-3.145, 5.448, -0.334], [-6.291, -3.632, 0.334], [-1.573, 4.54, 0.334], [-4.718, -0.908, 0.334], [-6.291, 1.816, 0.334], [-1.573, -0.908, 0.334], [-3.145, 1.816, 0.334], [-4.718, 4.54, 0.334], [-6.291, -3.632, 2.3], [-1.573, 4.54, 2.3], [-4.718, -0.908, 2.3], [-6.291, 1.816, 2.3], [-1.573, -0.908, 2.3], [-3.145, 1.816, 2.3], [-4.718, 4.54, 2.3], [-4.718, -2.724, 2.872], [-6.291, 0.0, 2.872], [-3.145, 0.0, 2.872], [-4.718, 2.724, 2.872], [0.0, 0.0, 2.872], [-1.573, 2.724, 2.872], [-3.145, 5.448, 2.872], [-4.72, -2.709, 4.761], [-6.296, -0.015, 4.773], [-3.162, 0.009, 4.766], [-4.724, 2.726, 4.765], [-0.002, -0.004, 4.765], [-1.556, 2.731, 4.771], [-3.131, 5.437, 4.76], [-6.276, -3.634, 5.43], [-1.569, 4.536, 5.471], [-4.726, -0.905, 5.459], [-6.294, 1.796, 5.417], [-1.59, -0.916, 5.401], [-3.134, 1.834, 5.416], [-4.722, 4.556, 5.406], [-4.746, 2.758, 7.873], [-1.615, -0.922, 7.336], [-4.73, 4.568, 7.344], [-6.253, -3.658, 7.393], [-6.283, 0.001, 8.077], [-4.724, -0.899, 7.45], [-1.567, 4.533, 7.483], [-3.132, 1.871, 7.372], [-3.141, 0.055, 7.938], [-6.292, 1.778, 7.383], [-4.7, -2.728, 8.016], [-3.183, 5.454, 7.977], [-1.599, 8.116, 7.888], [-1.518, 2.689, 8.004], [-3.85, 1.9, 10.856], [-3.037, 0.375, 9.768], [-0.311, -0.255, 9.712], [-3.354, 5.415, 9.875], [-4.593, -2.717, 9.951], [-1.233, 2.446, 9.912], [-1.497, 0.737, 10.549], [-4.957, 3.011, 9.702], [-4.69, 4.536, 10.646], [-2.369, 6.56, 10.874], [-2.049, 4.021, 10.976], [-6.037, -2.655, 10.973], [-6.297, 0.215, 10.879], [-3.887, -0.929, 10.961], [-6.579, 2.821, 10.919], [-4.594, 3.4, 13.058], [-5.594, -3.922, 13.009], [-3.529, -2.108, 13.106], [-1.455, -0.262, 12.988], [-6.206, -1.253, 13.052], [-2.085, 2.398, 12.997], [-6.642, 1.497, 13.068], [-2.459, 5.26, 13.118], [-4.134, 0.61, 13.065], [-5.388, 1.064, 15.226], [-3.816, 5.623, 15.224], [-0.678, 1.967, 15.131], [-1.224, 4.671, 15.202], [-5.932, 3.76, 15.213], [-2.815, 0.147, 15.151], [-3.264, 2.91, 15.174], [-1.684, 7.459, 15.163], [-4.84, -1.624, 15.196], [-1.466, 6.076, 17.33], [-4.594, -3.011, 17.326], [-3.026, 1.522, 17.327], [-5.622, 2.461, 17.33], [-2.49, -1.159, 17.338], [-0.911, 3.346, 17.301], [-3.575, 4.226, 17.327], [-0.434, 0.596, 17.297], [-5.16, -0.312, 17.342], [-6.965, 2.886, 19.44], [-3.832, -0.75, 19.458], [-2.248, 3.795, 19.433], [-2.814, 6.543, 19.477], [-5.945, -2.588, 19.411], [-4.356, 1.937, 19.446], [-4.838, 4.735, 19.432], [-1.688, 1.057, 19.477], [-6.429, 0.203, 19.444], [-1.431, -0.264, 21.759], [-6.122, -1.21, 21.52], [-4.616, 3.342, 21.53], [-5.645, -3.879, 21.556], [-4.072, 0.646, 21.612], [-2.508, 5.206, 21.556], [-3.554, -2.129, 21.6], [-1.964, 2.41, 21.548], [-6.711, 1.499, 21.62]]}}, {"contact_face": "(010)", "contact_strains_percent": [0.5, -2.3], "area_angstrom2": 60.0, "formula": "Al28Ga34N63Si34Ti20", "electron_barrier_eV": 1.94, "hole_barrier_eV": 2.24, "interface_energy_J_per_m2": 1.78, "rough_electron_barrier_at_the_opposite_face_eV": 1.32, "k_mesh": [4, 4, 1], "largest_force_eV_per_angstrom": 0.225, "relaxation_settled": true, "thickest_mixed_layer_angstrom": 0.7, "contact_atoms": 54, "contact_atoms_over_3.6_angstrom_from_the_semiconductors": 35, "structure_from_the_learned_potential": {"lattice_angstrom": [[-1.573, 8.172, 0.0], [-6.291, -5.448, 0.0], [2.089, -0.275, 36.155]], "species": ["Ti", "Ti", "Ti", "Si", "Si", "Si", "Si", "Si", "Si", "Ti", "Ti", "Ti", "Si", "Si", "Ti", "N", "N", "N", "N", "N", "N", "N", "Ga", "Ga", "Ga", "Ga", "Ga", "Ga", "N", "N", "N", "N", "N", "N", "N", "Al", "Al", "Al", "Al", "Al", "Al", "Al", "N", "N", "N", "N", "N", "N", "N", "Ga", "Ga", "Ga", "Ga", "Ga", "Ga", "Ga", "N", "N", "N", "N", "N", "N", "N", "Al", "Al", "Al", "Al", "Al", "Al", "Al", "N", "N", "N", "N", "N", "N", "N", "Ga", "Ga", "Ga", "Ga", "Ga", "Ga", "Ga", "N", "N", "N", "N", "N", "N", "N", "Al", "Al", "Al", "Al", "Al", "Al", "Al", "N", "N", "N", "N", "N", "N", "N", "Ga", "Ga", "Ga", "Ga", "Ga", "Ga", "Ga", "Al", "N", "N", "N", "N", "N", "N", "N", "Al", "Al", "Al", "Al", "Al", "Al", "N", "N", "N", "Ga", "N", "N", "Ga", "N", "Ga", "Ga", "Ga", "Ga", "Ga", "N", "Ti", "Si", "Si", "Ti", "Si", "Ti", "Ti", "Si", "Si", "Si", "Si", "Si", "Ti", "Ti", "Ti", "Si", "Si", "Si", "Si", "Si", "Si", "Ti", "Ti", "Ti", "Si", "Si", "Si", "Si", "Si", "Si", "Ti", "Ti", "Ti", "Si", "Si", "Si", "Si", "Si", "Si"], "cartesian_positions_angstrom": [[-5.531, 1.388, -14.652], [-0.798, 2.303, -14.532], [-2.405, -2.244, -14.531], [-2.373, 4.136, -14.298], [-5.478, -4.914, -13.856], [-4.003, -0.474, -13.816], [-3.213, 1.719, -13.524], [-1.571, 6.514, -13.5], [-4.742, -2.694, -13.315], [-6.384, -0.752, -12.622], [-1.555, 0.068, -12.412], [-4.704, 3.496, -12.576], [-1.866, 2.974, -12.139], [-2.943, 5.27, -12.103], [-4.635, -0.902, -9.953], [-6.259, -0.056, -10.625], [-3.041, -0.016, -10.63], [-0.122, 0.017, -10.655], [-4.75, 2.779, -10.626], [-4.713, -2.698, -10.425], [-1.617, 2.715, -10.418], [-3.104, 5.465, -10.355], [-6.362, 1.844, -10.057], [-6.279, -3.669, -9.889], [-3.235, 1.779, -9.878], [-1.505, 4.545, -9.741], [-1.549, -0.878, -9.731], [-4.735, 4.542, -9.788], [-6.304, 1.816, -8.017], [-6.297, -3.64, -7.918], [-3.167, 1.81, -7.924], [-4.701, -0.89, -7.954], [-1.555, 4.538, -7.845], [-1.572, -0.91, -7.831], [-4.713, 4.536, -7.871], [-6.275, 0.029, -7.324], [-4.73, -2.722, -7.329], [-7.842, 2.726, -7.314], [-3.146, 0.013, -7.287], [-1.576, 2.703, -7.31], [-4.742, 2.709, -7.332], [-3.144, 5.439, -7.267], [-4.724, -2.716, -5.447], [-6.284, 0.009, -5.446], [-3.149, 0.004, -5.421], [-4.728, 2.719, -5.448], [0.01, -0.001, -5.436], [-1.578, 2.717, -5.434], [-3.146, 5.445, -5.406], [-6.291, -3.632, -4.754], [-1.565, 4.537, -4.753], [-4.72, -0.907, -4.751], [-6.29, 1.816, -4.745], [-1.568, -0.904, -4.749], [-3.153, 1.822, -4.749], [-4.728, 4.538, -4.755], [-6.291, -3.632, -2.798], [-1.573, 4.54, -2.798], [-4.718, -0.908, -2.798], [-6.291, 1.816, -2.798], [-1.573, -0.908, -2.798], [-3.145, 1.816, -2.798], [-4.718, 4.54, -2.798], [-4.718, -2.724, -2.226], [-6.291, 0.0, -2.226], [-3.145, 0.0, -2.226], [-4.718, 2.724, -2.226], [0.0, 0.0, -2.226], [-1.573, 2.724, -2.226], [-3.145, 5.448, -2.226], [-4.718, -2.724, -0.334], [-6.291, 0.0, -0.334], [-3.145, 0.0, -0.334], [-4.718, 2.724, -0.334], [0.0, 0.0, -0.334], [-1.573, 2.724, -0.334], [-3.145, 5.448, -0.334], [-6.291, -3.632, 0.334], [-1.573, 4.54, 0.334], [-4.718, -0.908, 0.334], [-6.291, 1.816, 0.334], [-1.573, -0.908, 0.334], [-3.145, 1.816, 0.334], [-4.718, 4.54, 0.334], [-6.291, -3.632, 2.3], [-1.573, 4.54, 2.3], [-4.718, -0.908, 2.3], [-6.291, 1.816, 2.3], [-1.573, -0.908, 2.3], [-3.145, 1.816, 2.3], [-4.718, 4.54, 2.3], [-4.718, -2.724, 2.872], [-6.291, 0.0, 2.872], [-3.145, 0.0, 2.872], [-4.718, 2.724, 2.872], [0.0, 0.0, 2.872], [-1.573, 2.724, 2.872], [-3.145, 5.448, 2.872], [-4.721, -2.721, 4.838], [-6.298, 0.02, 4.769], [-3.132, 0.005, 4.771], [-4.728, 2.707, 4.773], [-0.004, -0.015, 4.773], [-1.586, 2.734, 4.776], [-3.133, 5.452, 4.772], [-6.334, -3.661, 5.376], [-1.559, 4.552, 5.435], [-4.721, -0.851, 5.383], [-6.302, 1.821, 5.463], [-1.574, -0.912, 5.445], [-3.153, 1.815, 5.432], [-4.675, 4.513, 5.375], [-4.714, -2.72, 7.48], [-1.559, 4.556, 7.4], [-3.157, 1.812, 7.396], [-4.707, 4.531, 7.383], [-6.304, 1.816, 7.45], [-1.571, -0.909, 7.419], [-6.296, -3.645, 7.395], [-4.724, -0.894, 7.387], [-1.584, 2.736, 7.92], [-4.722, 2.721, 7.991], [-3.142, 5.444, 7.967], [-1.587, 8.173, 8.026], [-6.28, -0.006, 8.036], [-3.149, -0.007, 7.984], [-1.552, 2.752, 9.773], [-4.721, 2.736, 9.877], [-3.164, 5.401, 9.848], [-6.312, -3.52, 10.546], [-6.259, -0.006, 9.952], [-3.142, -0.045, 9.848], [-4.649, -0.647, 10.96], [-0.012, 0.062, 9.959], [-1.564, 4.528, 10.573], [-3.108, 1.784, 10.564], [-6.29, 1.827, 10.576], [-4.616, 4.479, 10.698], [-1.635, -1.014, 10.606], [-4.653, -2.638, 10.969], [-0.572, 0.314, 12.537], [-1.604, 2.875, 12.643], [-4.048, 3.632, 13.015], [-4.936, -3.222, 12.972], [-6.073, 2.257, 13.034], [-1.919, 5.585, 13.291], [-3.49, 1.149, 13.321], [-2.083, -0.841, 14.012], [-6.426, -1.499, 14.166], [-1.071, 1.57, 14.696], [-4.326, 5.172, 14.704], [-5.754, 0.684, 14.705], [-2.601, 3.409, 15.274], [-7.427, 2.459, 15.34], [-4.228, -1.144, 15.405], [-5.006, -3.459, 16.055], [-1.888, 5.656, 16.046], [-3.434, 1.159, 16.03], [-5.013, 2.926, 16.6], [-6.59, -1.605, 16.647], [-1.875, -0.703, 16.64], [-5.803, 0.682, 17.378], [-1.08, 1.564, 17.374], [-4.24, 5.187, 17.381], [-7.377, 2.477, 18.127], [-2.669, 3.384, 18.1], [-4.217, -1.144, 18.125], [-4.993, -3.434, 18.718], [-1.899, 5.663, 18.741], [-3.445, 1.122, 18.71], [-6.59, -1.607, 19.347], [-1.877, -0.694, 19.472], [-5.015, 2.931, 19.468], [-1.057, 1.577, 20.132], [-4.225, 5.198, 20.256], [-5.828, 0.656, 20.136], [-7.377, 2.476, 20.804], [-2.652, 3.383, 20.717], [-4.223, -1.155, 20.717]]}, "structure_relaxed_in_r2scan": {"lattice_angstrom": [[-1.573, 8.172, 0.0], [-6.291, -5.448, 0.0], [2.012, -0.124, 36.213]], "species": ["Ti", "Ti", "Ti", "Si", "Si", "Si", "Si", "Si", "Si", "Ti", "Ti", "Ti", "Si", "Si", "Ti", "N", "N", "N", "N", "N", "N", "N", "Ga", "Ga", "Ga", "Ga", "Ga", "Ga", "N", "N", "N", "N", "N", "N", "N", "Al", "Al", "Al", "Al", "Al", "Al", "Al", "N", "N", "N", "N", "N", "N", "N", "Ga", "Ga", "Ga", "Ga", "Ga", "Ga", "Ga", "N", "N", "N", "N", "N", "N", "N", "Al", "Al", "Al", "Al", "Al", "Al", "Al", "N", "N", "N", "N", "N", "N", "N", "Ga", "Ga", "Ga", "Ga", "Ga", "Ga", "Ga", "N", "N", "N", "N", "N", "N", "N", "Al", "Al", "Al", "Al", "Al", "Al", "Al", "N", "N", "N", "N", "N", "N", "N", "Ga", "Ga", "Ga", "Ga", "Ga", "Ga", "Ga", "Al", "N", "N", "N", "N", "N", "N", "N", "Al", "Al", "Al", "Al", "Al", "Al", "N", "N", "N", "Ga", "N", "N", "Ga", "N", "Ga", "Ga", "Ga", "Ga", "Ga", "N", "Ti", "Si", "Si", "Ti", "Si", "Ti", "Ti", "Si", "Si", "Si", "Si", "Si", "Ti", "Ti", "Ti", "Si", "Si", "Si", "Si", "Si", "Si", "Ti", "Ti", "Ti", "Si", "Si", "Si", "Si", "Si", "Si", "Ti", "Ti", "Ti", "Si", "Si", "Si", "Si", "Si", "Si"], "cartesian_positions_angstrom": [[-5.425, 1.352, -14.757], [-0.705, 2.263, -14.58], [-2.321, -2.265, -14.616], [-2.29, 4.109, -14.295], [-5.377, -4.969, -13.957], [-3.93, -0.505, -13.863], [-3.131, 1.689, -13.522], [-1.459, 6.445, -13.534], [-4.637, -2.736, -13.274], [-6.294, -0.77, -12.601], [-1.422, 0.02, -12.521], [-4.644, 3.434, -12.583], [-1.784, 2.965, -12.159], [-2.968, 5.296, -12.147], [-4.64, -0.899, -9.929], [-6.255, -0.063, -10.606], [-3.064, -0.019, -10.542], [-0.11, 0.013, -10.644], [-4.745, 2.776, -10.624], [-4.723, -2.692, -10.288], [-1.614, 2.718, -10.404], [-3.101, 5.457, -10.369], [-6.355, 1.838, -10.075], [-6.293, -3.683, -9.87], [-3.23, 1.784, -9.882], [-1.508, 4.546, -9.755], [-1.55, -0.882, -9.753], [-4.723, 4.534, -9.8], [-6.305, 1.822, -7.996], [-6.309, -3.648, -7.888], [-3.166, 1.819, -7.903], [-4.708, -0.88, -7.912], [-1.554, 4.541, -7.84], [-1.568, -0.914, -7.826], [-4.705, 4.531, -7.858], [-6.278, 0.033, -7.324], [-4.73, -2.72, -7.352], [-7.846, 2.721, -7.313], [-3.142, 0.015, -7.298], [-1.58, 2.707, -7.31], [-4.741, 2.711, -7.332], [-3.143, 5.44, -7.276], [-4.722, -2.718, -5.443], [-6.285, 0.009, -5.432], [-3.144, 0.004, -5.414], [-4.728, 2.718, -5.434], [0.01, -0.003, -5.421], [-1.578, 2.72, -5.42], [-3.145, 5.444, -5.399], [-6.288, -3.632, -4.763], [-1.566, 4.538, -4.758], [-4.718, -0.909, -4.761], [-6.289, 1.816, -4.749], [-1.569, -0.905, -4.755], [-3.153, 1.82, -4.755], [-4.729, 4.538, -4.763], [-6.291, -3.632, -2.798], [-1.573, 4.54, -2.798], [-4.718, -0.908, -2.798], [-6.291, 1.816, -2.798], [-1.573, -0.908, -2.798], [-3.145, 1.816, -2.798], [-4.718, 4.54, -2.798], [-4.718, -2.724, -2.226], [-6.291, 0.0, -2.226], [-3.145, 0.0, -2.226], [-4.718, 2.724, -2.226], [0.0, 0.0, -2.226], [-1.573, 2.724, -2.226], [-3.145, 5.448, -2.226], [-4.718, -2.724, -0.334], [-6.291, 0.0, -0.334], [-3.145, 0.0, -0.334], [-4.718, 2.724, -0.334], [0.0, 0.0, -0.334], [-1.573, 2.724, -0.334], [-3.145, 5.448, -0.334], [-6.291, -3.632, 0.334], [-1.573, 4.54, 0.334], [-4.718, -0.908, 0.334], [-6.291, 1.816, 0.334], [-1.573, -0.908, 0.334], [-3.145, 1.816, 0.334], [-4.718, 4.54, 0.334], [-6.291, -3.632, 2.3], [-1.573, 4.54, 2.3], [-4.718, -0.908, 2.3], [-6.291, 1.816, 2.3], [-1.573, -0.908, 2.3], [-3.145, 1.816, 2.3], [-4.718, 4.54, 2.3], [-4.718, -2.724, 2.872], [-6.291, 0.0, 2.872], [-3.145, 0.0, 2.872], [-4.718, 2.724, 2.872], [0.0, 0.0, 2.872], [-1.573, 2.724, 2.872], [-3.145, 5.448, 2.872], [-4.719, -2.722, 4.76], [-6.288, 0.006, 4.76], [-3.142, -0.005, 4.76], [-4.726, 2.714, 4.764], [0.0, -0.005, 4.764], [-1.573, 2.72, 4.766], [-3.144, 5.45, 4.763], [-6.286, -3.639, 5.427], [-1.566, 4.544, 5.419], [-4.719, -0.903, 5.427], [-6.3, 1.813, 5.451], [-1.572, -0.905, 5.438], [-3.152, 1.808, 5.425], [-4.719, 4.533, 5.415], [-4.696, -2.711, 7.939], [-1.56, 4.544, 7.37], [-3.154, 1.8, 7.38], [-4.716, 4.527, 7.365], [-6.31, 1.812, 7.427], [-1.574, -0.908, 7.403], [-6.277, -3.639, 7.387], [-4.72, -0.898, 7.38], [-1.575, 2.722, 7.91], [-4.72, 2.715, 7.967], [-3.144, 5.433, 7.929], [-1.59, 8.18, 8.017], [-6.285, -0.012, 8.004], [-3.152, -0.01, 7.994], [-1.564, 2.729, 9.764], [-4.72, 2.688, 9.854], [-3.158, 5.386, 9.805], [-6.216, -3.479, 10.469], [-6.282, -0.021, 9.922], [-3.136, -0.034, 9.894], [-4.688, -0.906, 10.747], [-0.038, 0.04, 9.951], [-1.593, 4.516, 10.528], [-3.106, 1.8, 10.572], [-6.3, 1.8, 10.566], [-4.711, 4.499, 10.543], [-1.614, -1.046, 10.576], [-4.632, -2.675, 9.805], [-0.506, 0.395, 12.375], [-1.646, 3.027, 12.635], [-4.137, 3.795, 12.962], [-4.998, -3.223, 13.206], [-6.044, 2.322, 12.999], [-1.906, 5.728, 13.269], [-3.48, 1.322, 13.367], [-2.034, -0.677, 13.998], [-6.427, -1.378, 14.141], [-1.044, 1.687, 14.64], [-4.282, 5.329, 14.673], [-5.737, 0.795, 14.712], [-2.597, 3.527, 15.212], [-7.404, 2.586, 15.293], [-4.206, -1.019, 15.386], [-4.998, -3.33, 16.014], [-1.872, 5.772, 16.028], [-3.425, 1.286, 16.054], [-5.014, 3.048, 16.644], [-6.578, -1.494, 16.66], [-1.864, -0.564, 16.638], [-5.79, 0.786, 17.362], [-1.064, 1.681, 17.374], [-4.222, 5.316, 17.326], [-7.368, 2.587, 18.1], [-2.646, 3.506, 18.063], [-4.196, -1.029, 18.127], [-4.97, -3.32, 18.734], [-1.895, 5.784, 18.739], [-3.414, 1.236, 18.729], [-6.577, -1.491, 19.351], [-1.857, -0.57, 19.529], [-4.997, 3.036, 19.497], [-1.029, 1.705, 20.143], [-4.215, 5.313, 20.317], [-5.824, 0.761, 20.125], [-7.356, 2.6, 20.822], [-2.618, 3.509, 20.716], [-4.228, -1.043, 20.726]]}}], "notes_on_the_results": {"notes": ["in cell 1 the two interfaces together hold much more N than the semiconductor's formula gives, as the search could add and remove atoms; a real contact with less N to draw on could have another barrier", "the search could add or remove atoms at the chemical potentials given, as if from a reservoir, and the interface energy includes what that gained; had the two crystals been their only source, with pure elements left over or the alloy's proportions shifted, the same cells would give 1.94 J/m², or less if those elements reacted in turn"]}, "run_times": ["structure search with the learned potential PET-MAD, 2 runs (179 to 189 atoms): 879 to 935 s each on 16 vCPUs (AMD EPYC).", "r²SCAN relaxation in our DFT code, 2 runs (179 to 189 atoms): 435 to 784 s each on 16 vCPUs (AMD EPYC, Intel Xeon).", "r²SCAN single point in our DFT code (189 atoms): 1,043 s on 16 vCPUs (Intel Xeon).", "r²SCAN single point in our DFT code (179 atoms): 193 s on 16 vCPUs (AMD EPYC)."]}